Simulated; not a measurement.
{"formula": "Ag3Ga7", "space_group": "C2/m", "property": "plasma frequency and Fermi velocity", "method": {"name": "r²SCAN", "program": "The DFT code and BoltzTraP2 26.3.1", "known_error": "In our tests on 28 metals, its plasma frequencies missed the measured ones by 13% in the median and were mostly too high, most of all in the magnets Fe and FeSn, at 1.7 and 2.6 times the measured."}, "notes": ["BoltzTraP2 interpolated the bands from 16426 irreducible k-points. The sums over the Fermi surface are at 300 K, without spin–orbit coupling. The plasma frequency is Drude's, unscreened. All electrons are taken to have one mean free path λ, which isn't calculated. Correlations that make electrons heavier are left out."], "caution": "The crystal's structure or ground state is in some doubt; see the notes after the results.", "structure": {"cell": {"a": 13.644, "b": 3.114, "c": 8.328, "beta": 98.09}, "sites": [["Ag", "2a", 0, 0, 0], ["Ag", "4i", 0.196, 0, 0.6042], ["Ga", "2c", 0, 0, 0.5], ["Ga", "4i", 0.2043, 0, 0.1064], ["Ga", "4i", 0.3945, 0, 0.6935], ["Ga", "4i", 0.4076, 0, 0.2053]], "relaxed_in": "r²SCAN", "starting_structure": "a calculated one from the Alexandria database"}, "values": {"plasma_frequency_eV": 7.44, "rms_fermi_velocity_1e5_m_per_s": 10.9, "resistivity_times_mean_free_path_1e-16_ohm_m2": 10.3, "lowest_plasma_frequency_eV": 6.72, "highest_plasma_frequency_eV": 8.25, "resistivity_times_mean_free_path_along_best_axis_1e-16_ohm_m2": 8.83, "resistivity_times_mean_free_path_along_worst_axis_1e-16_ohm_m2": 11.7}, "ground_state": {"method": "r²SCAN", "program": "dft", "energy_above_hull_meV_per_atom": 97, "magnetic_order": "none"}, "notes_on_the_results": {"notes": ["The plasma frequency is 8.25 eV along b, 7.26 at 11° from c and 6.72 at 11° from the normal to the bc plane, with a root mean square of 7.44. On their own k-mesh, these sums have 0.31 states per eV and atom at the Fermi level.", "The resistivity times λ is 8.83 × 10⁻¹⁶ Ω m² along b, 10.8 along c and 11.7 normal to the bc plane, with a harmonic mean of 10.3.", "The remaining notes are on the crystal's structure and ground state.", "The crystal's relaxation moved far from the starting structure."]}, "run_times": {"this_property": ["r²SCAN single point with band energies, 26 runs (10 atoms, 270 k-points): from 10 s (bands at 128 k-points) to 40 s (bands at 1,494 k-points) on 16 vCPUs (AMD EPYC), summing to 12 min.", "BoltzTraP2, band interpolation and Boltzmann transport, 4 runs (10 atoms): from 15 s (6 bands, 128 irreducible k-points) to 45 s (7 bands, 2,561 irreducible k-points) on 4 vCPUs (AMD EPYC), summing to 94 s.", "BoltzTraP2, band interpolation and Boltzmann transport, 2 runs (10 atoms, 7 bands): 2.1 min (7,641 irreducible k-points) and 15 min (16,426 irreducible k-points) on 32 vCPUs (AMD EPYC).", "Together these used 12 vCPU-hours."]}}